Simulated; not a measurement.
{"formula": "SrWO4", "space_group": "P4/nbm", "property": "point defect", "of": {"defect": "La on Sr's site"}, "method": {"name": "HSE06 supercell at one k-point, with the atoms held where r²SCAN left them after a search in PBEsol, and corrected for its size", "program": "VASP 6.6.1, with our DFT code for the band gap and the permittivities, and pydefect 0.10.1 for the correction"}, "notes": ["Charges from +1 to −1 were calculated, in a supercell of 48 atoms whose images lie 9.7 Å apart. There, at one mean-value k-point, away from Γ, VASP relaxed ten defect structures with PBEsol, and then, with r²SCAN, the best at each charge that the defect held. A relaxation stops, often at its first step in the second functional, once it is predicted to gain under 4 meV more in the first or 8 meV in the second, and that gain is counted. One that runs out of steps may have up to 50 meV left. The size correction (after Kumagai and Oba) uses a static permittivity of 8.8 to 9.4 by axis.", "Only the nearest neighbours are listed, so longer bonds may be left out.", "In such a compound of W, HSE06's gap may be too wide as well as too narrow, and the levels' depths err with it.", "The remaining notes are on the crystal's structure and ground state.", "In a wide-gap oxide of Ti, V, Nb, Ta, Mo or W, the gap in r²SCAN is typically 0 to 15% below the measured edge of absorption, by our tests."], "caution": "Some of these results are doubtful; see the notes after them.", "structure": {"origin_choice": 2, "cell": {"a": 5.864, "c": 5.079}, "sites": [["Sr", "2a", 0.25, 0.25, 0], ["W", "2d", 0.75, 0.25, 0.5], ["O", "8m", 0.0825, 0.9175, 0.2777]], "relaxed_in": "r²SCAN", "starting_structure": "a guess, made by putting other elements into another crystal's structure, and relaxing or resizing it with learned potentials"}, "values": {"host_band_gap_eV": 5.34, "stable_charges": [1, 0], "further_charges_may_be_stable": true, "transition_levels": [{"charges": "+1/0", "above_valence_band_eV": null, "below_conduction_band_eV": null}]}, "ground_state": {"method": "r²SCAN", "program": "our DFT code", "energy_above_hull_meV_per_atom": 46, "magnetic_order": "none"}, "notes_on_the_results": {"notes": ["VASP then ran HSE06 on two of the defect's structures and on the perfect cell, with the atoms held. Those are the states that were stable in r²SCAN or might become so, with any other spin that lay lowest in PBEsol but that neither of the two could hold, and the hybrid hasn't tested any other charge. The valence-band top is the perfect cell's highest level, moved by r²SCAN's step from its k-point to the true top, and the gap of 5.3 eV is HSE06's by our DFT code. These values leave out spin–orbit coupling, which narrows the ground state's gap by 0.03 eV.", "As the Fermi level rises through the gap, the defect's charge goes from +1 to 0. (+1/0) isn't settled: at a charge of 0, the study in r²SCAN, with self-interaction taken out, traps its electron, and the hybrid binds it less than that study does, and by under 0.6 eV if at all, on a structure from that study. It isn't known whether the defect can turn negative.", "Counting from the valence-band top, the study from r²SCAN's energies, in the same gap, has (+1/0) at 4.24 eV. That study's energy at a charge of 0 isn't plain r²SCAN's, whose self-interaction tends to spread a carrier. The trapped electron's energy is taken from its orbital, as calculated in the same structure without that carrier.", "At a charge of +1, it has 8 O at 2.51 Å, where Sr had 8 O at 2.60 Å.", "With self-interaction taken out, the study in r²SCAN traps an electron 1.10 eV from the conduction-band bottom, at a charge of 0. Methods can differ by half an eV or more on such a carrier, even on one structure.", "Where La has a partly filled d or f shell, its levels are less sure, since its structures and spins come from semilocal functionals, and a hybrid too can misplace such a shell. At a charge of −1 the extra electrons spread widely from each of the search's usual starting structures that settled in PBEsol, whose conduction band lies too low. So four distorted starting structures were relaxed again at a k-point where that band lies 0.11 eV higher. None gave a settled structure with those electrons localised in the gap. A DX centre isn't ruled out.", "These further numbers aren't settled. A state at a charge of 0 isn't counted, since a carrier is bound less than in r²SCAN with its self-interaction taken out. If it is counted, then by HSE06's own states, at +1 and 0, (+1/0) lies 0.57 eV below the conduction-band bottom.", "No starting structure put a second electron into the first one's distortion, so a state with two may lie lower than any here, which would deepen its level or add one.", "The remaining notes are on the crystal's structure and ground state.", "The crystal's relaxation began in space group P2/c with 12 atoms in the primitive cell, and ended within 0.03 Å of the higher symmetry of space group P4/nbm.", "The crystal lies 46 meV per atom above another structure of this formula, one from the Materials Project in space group I4_1/a."], "on_the_method": {"known_error": "Twenty donors' levels were 0.13 eV from measured ones on average, but the eight deeper than 0.1 eV were 0.3 off and the worst 1.2."}}, "run_times": {"this_property": ["Our DFT code, r²SCAN single point (12 atoms, 48 k-points): 6 s on 4 vCPUs (AMD EPYC).", "Our DFT code, HSE06 single point with band energies (12 atoms, 36 k-points, bands at 1 k-point): 20 s on 16 vCPUs (AMD EPYC).", "Our DFT code, r²SCAN single point with band energies (12 atoms, 108 k-points, bands at 4 k-points): 7 s on 4 vCPUs (AMD EPYC).", "Our DFT code, r²SCAN DFPT Γ-point phonons, permittivity and Born charges with their ground state (12 atoms, 48 k-points, further k-points of its own for the field's response): 15 s on 16 vCPUs (AMD EPYC).", "pydefect, finite-size charge corrections, 14 runs: 2 to 4 s each on 4 vCPUs (AMD EPYC), summing to 37 s.", "Its runs, timed or not, include those on the perfect crystal, and the semilocal search for the defect's structures."]}}